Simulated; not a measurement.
{"series": "recombinative desorption, as the site changes (reaction: H* + H* → H₂(g); crystal: AlN; face: (10-10); cover of the other sites: none)", "what_changes": "the site", "about": "These values are gathered from the members' own records, and the series may have further members that aren't given here. A pair of members is compared in the methods that have both. The methods disagree on it if two put it in opposite orders, each by more than any stated margin, and it's otherwise too close to tell if one is within that margin. Signs are counted likewise. A percentage is null where the mean size is within the margin. Agreement between methods doesn't show that they're right.", "quantities": [{"quantity": "the barrier from the lowest earlier minimum on the surface to the saddle, in eV", "methods_and_checks": ["Plane-wave PAW DFT on slabs in the DFT code, with no zero-point terms. A learned potential proposed the structures, r²SCAN+rVV10 converged them, and any other method is a single point on those. This sort of step missed our check against measurements. Against 6 measured barriers to the desorption of H₂ from Si, Ge and diamond, and of HCl and HBr from Ge, with zero-point terms added and the lowest of our mechanisms for each, r²SCAN+rVV10 was off by 0.33 eV on average (15% of their mean size), and too high in 4. On the same structures the error was 0.34 eV (15%) in HSE06-D3(BJ), 0.43 eV (19%) in rev-vdW-DF2, 0.49 eV (21%) in RPBE. Of 8 differences over 0.3 eV between those cases, r²SCAN+rVV10 had the right sign in 8, and was off by 0.63 eV (39%) on average. Most of the references rest on desorption peaks with an assumed prefactor, and are uncertain by about 15%. The largest misses, on diamond, are each for one mechanism. RPBE has no dispersion term, so can put a state that dispersion binds, as it does a large adsorbed molecule, far too high. The methods' agreement is therefore also counted without it."], "members": [{"member": "at two bonded surface atoms (Al–H and N–H)", "r²SCAN+rVV10": 1.86, "HSE06-D3(BJ)": 1.94, "rev-vdW-DF2": 1.8, "RPBE": 1.82, "ωB97M-V": 2.07}, {"member": "at two top atoms that face each other across a trough (Al–H and N–H)", "r²SCAN+rVV10": 1.13, "HSE06-D3(BJ)": 1.18, "rev-vdW-DF2": 1.07, "RPBE": 1.11, "ωB97M-V": 1.27}], "agreement": {"margin": 0.03, "all methods but RPBE": {"on_each_member's_sign": {"agree": 2, "disagree": 0}, "on_each_pair's_order": {"agree": 1, "disagree": 0}}, "all methods": {"on_each_member's_sign": {"agree": 2, "disagree": 0}, "on_each_pair's_order": {"agree": 1, "disagree": 0}}, "HSE06-D3(BJ) against r²SCAN+rVV10": {"on_each_member's_sign": {"agree": 2, "disagree": 0}, "on_each_pair's_order": {"agree": 1, "disagree": 0}, "mean_difference": 0.065, "mean_absolute_difference_as_percent_of_the_mean_size": 4.3, "mean_absolute_difference_in_changes_between_members_as_percent_of_their_mean_size": 4.1}, "rev-vdW-DF2 against r²SCAN+rVV10": {"on_each_member's_sign": {"agree": 2, "disagree": 0}, "on_each_pair's_order": {"agree": 1, "disagree": 0}, "mean_difference": -0.06, "mean_absolute_difference_as_percent_of_the_mean_size": 4.0, "mean_absolute_difference_in_changes_between_members_as_percent_of_their_mean_size": 0.0}, "ωB97M-V against r²SCAN+rVV10": {"on_each_member's_sign": {"agree": 2, "disagree": 0}, "on_each_pair's_order": {"agree": 1, "disagree": 0}, "mean_difference": 0.175, "mean_absolute_difference_as_percent_of_the_mean_size": 11.7, "mean_absolute_difference_in_changes_between_members_as_percent_of_their_mean_size": 9.6}, "RPBE against r²SCAN+rVV10": {"on_each_member's_sign": {"agree": 2, "disagree": 0}, "on_each_pair's_order": {"agree": 1, "disagree": 0}, "mean_difference": -0.03, "mean_absolute_difference_as_percent_of_the_mean_size": 2.0, "mean_absolute_difference_in_changes_between_members_as_percent_of_their_mean_size": 2.7}}}, {"quantity": "the largest rise on the whole way from the reactants to the products, any desorption included, in eV", "methods_and_checks": ["Plane-wave PAW DFT on slabs in the DFT code, with no zero-point terms. A learned potential proposed the structures, r²SCAN+rVV10 converged them, and any other method is a single point on those. This sort of step missed our check against measurements. Against 6 measured barriers to the desorption of H₂ from Si, Ge and diamond, and of HCl and HBr from Ge, with zero-point terms added and the lowest of our mechanisms for each, r²SCAN+rVV10 was off by 0.33 eV on average (15% of their mean size), and too high in 4. On the same structures the error was 0.34 eV (15%) in HSE06-D3(BJ), 0.43 eV (19%) in rev-vdW-DF2, 0.49 eV (21%) in RPBE. Of 8 differences over 0.3 eV between those cases, r²SCAN+rVV10 had the right sign in 8, and was off by 0.63 eV (39%) on average. Most of the references rest on desorption peaks with an assumed prefactor, and are uncertain by about 15%. The largest misses, on diamond, are each for one mechanism. RPBE has no dispersion term, so can put a state that dispersion binds, as it does a large adsorbed molecule, far too high. The methods' agreement is therefore also counted without it."], "members": [{"member": "at two bonded surface atoms (Al–H and N–H)", "r²SCAN+rVV10": 1.86, "HSE06-D3(BJ)": 1.94, "rev-vdW-DF2": 1.8, "RPBE": 1.82, "ωB97M-V": 2.07}, {"member": "at two top atoms that face each other across a trough (Al–H and N–H)", "r²SCAN+rVV10": 1.38, "HSE06-D3(BJ)": 1.47, "rev-vdW-DF2": 1.26, "RPBE": 1.11, "ωB97M-V": 1.41}], "agreement": {"margin": 0.03, "all methods but RPBE": {"on_each_member's_sign": {"agree": 2, "disagree": 0}, "on_each_pair's_order": {"agree": 1, "disagree": 0}}, "all methods": {"on_each_member's_sign": {"agree": 2, "disagree": 0}, "on_each_pair's_order": {"agree": 1, "disagree": 0}}, "HSE06-D3(BJ) against r²SCAN+rVV10": {"on_each_member's_sign": {"agree": 2, "disagree": 0}, "on_each_pair's_order": {"agree": 1, "disagree": 0}, "mean_difference": 0.085, "mean_absolute_difference_as_percent_of_the_mean_size": 5.2, "mean_absolute_difference_in_changes_between_members_as_percent_of_their_mean_size": 2.1}, "rev-vdW-DF2 against r²SCAN+rVV10": {"on_each_member's_sign": {"agree": 2, "disagree": 0}, "on_each_pair's_order": {"agree": 1, "disagree": 0}, "mean_difference": -0.09, "mean_absolute_difference_as_percent_of_the_mean_size": 5.6, "mean_absolute_difference_in_changes_between_members_as_percent_of_their_mean_size": 12.5}, "ωB97M-V against r²SCAN+rVV10": {"on_each_member's_sign": {"agree": 2, "disagree": 0}, "on_each_pair's_order": {"agree": 1, "disagree": 0}, "mean_difference": 0.12, "mean_absolute_difference_as_percent_of_the_mean_size": 7.4, "mean_absolute_difference_in_changes_between_members_as_percent_of_their_mean_size": 37.5}, "RPBE against r²SCAN+rVV10": {"on_each_member's_sign": {"agree": 2, "disagree": 0}, "on_each_pair's_order": {"agree": 1, "disagree": 0}, "mean_difference": -0.155, "mean_absolute_difference_as_percent_of_the_mean_size": 9.6, "mean_absolute_difference_in_changes_between_members_as_percent_of_their_mean_size": 47.9}}}, {"quantity": "the reaction energy, in eV", "methods_and_checks": ["Plane-wave PAW DFT on slabs in the DFT code, with no zero-point terms. A learned potential proposed the structures, r²SCAN+rVV10 converged them, and any other method is a single point on those. This sort of step missed our check against measurements. Against 6 measured barriers to the desorption of H₂ from Si, Ge and diamond, and of HCl and HBr from Ge, with zero-point terms added and the lowest of our mechanisms for each, r²SCAN+rVV10 was off by 0.33 eV on average (15% of their mean size), and too high in 4. On the same structures the error was 0.34 eV (15%) in HSE06-D3(BJ), 0.43 eV (19%) in rev-vdW-DF2, 0.49 eV (21%) in RPBE. Of 8 differences over 0.3 eV between those cases, r²SCAN+rVV10 had the right sign in 8, and was off by 0.63 eV (39%) on average. Most of the references rest on desorption peaks with an assumed prefactor, and are uncertain by about 15%. The largest misses, on diamond, are each for one mechanism. RPBE has no dispersion term, so can put a state that dispersion binds, as it does a large adsorbed molecule, far too high. The methods' agreement is therefore also counted without it."], "members": [{"member": "at two bonded surface atoms (Al–H and N–H)", "r²SCAN+rVV10": 1.71, "HSE06-D3(BJ)": 1.82, "rev-vdW-DF2": 1.56, "RPBE": 1.41, "ωB97M-V": 1.76}, {"member": "at two top atoms that face each other across a trough (Al–H and N–H)", "r²SCAN+rVV10": 1.38, "HSE06-D3(BJ)": 1.47, "rev-vdW-DF2": 1.26, "RPBE": 1.11, "ωB97M-V": 1.41}], "agreement": {"margin": 0.03, "all methods but RPBE": {"on_each_member's_sign": {"agree": 2, "disagree": 0}, "on_each_pair's_order": {"agree": 1, "disagree": 0}}, "all methods": {"on_each_member's_sign": {"agree": 2, "disagree": 0}, "on_each_pair's_order": {"agree": 1, "disagree": 0}}, "HSE06-D3(BJ) against r²SCAN+rVV10": {"on_each_member's_sign": {"agree": 2, "disagree": 0}, "on_each_pair's_order": {"agree": 1, "disagree": 0}, "mean_difference": 0.1, "mean_absolute_difference_as_percent_of_the_mean_size": 6.5, "mean_absolute_difference_in_changes_between_members_as_percent_of_their_mean_size": 6.1}, "rev-vdW-DF2 against r²SCAN+rVV10": {"on_each_member's_sign": {"agree": 2, "disagree": 0}, "on_each_pair's_order": {"agree": 1, "disagree": 0}, "mean_difference": -0.135, "mean_absolute_difference_as_percent_of_the_mean_size": 8.7, "mean_absolute_difference_in_changes_between_members_as_percent_of_their_mean_size": 9.1}, "ωB97M-V against r²SCAN+rVV10": {"on_each_member's_sign": {"agree": 2, "disagree": 0}, "on_each_pair's_order": {"agree": 1, "disagree": 0}, "mean_difference": 0.04, "mean_absolute_difference_as_percent_of_the_mean_size": 2.6, "mean_absolute_difference_in_changes_between_members_as_percent_of_their_mean_size": 6.1}, "RPBE against r²SCAN+rVV10": {"on_each_member's_sign": {"agree": 2, "disagree": 0}, "on_each_pair's_order": {"agree": 1, "disagree": 0}, "mean_difference": -0.285, "mean_absolute_difference_as_percent_of_the_mean_size": 18.4, "mean_absolute_difference_in_changes_between_members_as_percent_of_their_mean_size": 9.1}}}]}